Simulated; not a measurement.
{"material": "amorphous W₇₆Al₁₈Nb₆", "nominal_atomic_percent": {"Al": 18.0, "Nb": 6.0, "W": 76.0}, "how_its_cells_were_made": "The learned potential PET-MAD-S 1.6 cooled 6 melts of about 100 atoms (starting temperature 3200 to 3700 K) at 37 to 110 K/ps, with its pressure corrected to DFT's, to 45% of their starting temperature, and then to 300 K in a few ps. VASP, in r²SCAN at one k-point, without spin, then relaxed each glass's atoms and volume at 0 K. So fast a quench leaves more disorder than a real glass has, and the composition may really crystallise or unmix.", "cell": "Number 4 of 6. One cell's values scatter about the glass's.", "atoms_in_the_cell": {"Al": 18, "Nb": 6, "W": 76}, "structure": {"method": "A learned potential's quench, relaxed in r²SCAN by VASP.", "cubic_cell_side_angstrom": 11.778, "positions_angstrom": {"Al": [[4.51, 0.89, 1.59], [6.78, 0.6, 5.65], [4.57, 0.24, 10.58], [2.78, 9.72, 10.4], [11.23, 8.91, 6.82], [1.89, 4.98, 3.43], [9.55, 9.84, 8.68], [9.46, 5.63, 1.32], [11.18, 7.66, 1.96], [10.82, 6.79, 11.17], [6.22, 1.34, 8.96], [5.18, 10.04, 0.24], [4.81, 2.27, 6.68], [8.34, 8.21, 2.22], [8.4, 11.07, 3.59], [11.36, 4.78, 8.06], [0.91, 10.43, 5.29], [2.36, 0.45, 6.71]], "Nb": [[3.9, 7.52, 11.66], [10.37, 4.22, 10.44], [2.42, 9.39, 7.33], [0.5, 5.23, 1.07], [11.56, 11.45, 7.9], [6.81, 9.24, 4.64]], "W": [[6.68, 3.85, 4.82], [2.4, 0.26, 3.41], [8.57, 1.98, 10.11], [8.48, 8.22, 6.52], [5.42, 8.28, 2.21], [2.39, 0.82, 0.08], [0.92, 2.36, 8.1], [10.97, 11.66, 3.69], [6.79, 3.97, 9.71], [1.88, 0.18, 9.41], [5.82, 6.45, 9.42], [7.57, 3.01, 7.26], [4.62, 2.78, 11.52], [8.53, 6.29, 4.25], [8.59, 0.45, 7.91], [3.26, 7.2, 8.7], [6.83, 1.19, 0.15], [10.16, 10.16, 1.67], [0.15, 0.77, 1.35], [3.21, 6.66, 5.77], [0.73, 4.66, 5.69], [11.49, 1.53, 10.49], [11.6, 1.39, 5.77], [5.64, 5.37, 0.15], [1.2, 5.89, 10.04], [5.98, 6.59, 4.98], [9.33, 8.89, 11.23], [7.0, 5.88, 2.25], [10.68, 3.2, 1.06], [9.52, 10.78, 5.95], [9.6, 11.48, 10.98], [2.09, 2.52, 5.03], [4.41, 5.96, 2.96], [5.41, 10.83, 3.09], [5.11, 5.0, 7.32], [10.13, 7.12, 8.7], [3.08, 5.01, 0.86], [10.23, 8.79, 4.22], [0.37, 10.58, 11.34], [7.7, 5.71, 7.13], [11.6, 2.7, 3.45], [7.52, 10.54, 1.21], [3.83, 4.9, 9.96], [7.16, 10.72, 10.16], [0.99, 6.87, 7.44], [1.67, 3.23, 10.89], [2.99, 10.19, 1.5], [11.02, 5.52, 3.54], [0.88, 7.68, 4.79], [5.26, 8.15, 6.98], [6.79, 8.08, 11.6], [9.31, 1.09, 1.78], [8.24, 6.06, 10.72], [10.45, 6.45, 6.1], [2.47, 4.52, 7.71], [3.51, 8.96, 4.24], [7.81, 3.6, 0.5], [9.68, 3.95, 5.66], [2.31, 7.51, 2.44], [3.57, 2.28, 9.05], [4.4, 11.21, 8.15], [9.04, 1.6, 4.8], [1.26, 8.0, 0.07], [0.38, 8.76, 9.38], [7.65, 8.16, 9.03], [2.55, 2.7, 2.08], [8.73, 3.7, 3.07], [4.55, 10.95, 5.58], [5.12, 9.11, 9.44], [4.63, 1.6, 4.13], [3.98, 4.2, 4.9], [5.46, 3.45, 2.25], [6.88, 10.31, 7.37], [6.98, 1.44, 2.9], [0.84, 9.73, 2.72], [10.1, 2.53, 7.94]]}}, "density": {"method": "The volume that VASP's r²SCAN gave after the learned potential's quench.", "known_error": "Against 31 measured amorphous metals it was 3% high on average, and its root-mean-square error in a change was 9%.", "g_per_cm3": 15.3}, "resistivity": {"method": "Calculated by the Kubo–Greenwood formula, in r²SCAN without spin, by our plane-wave PAW DFT code, at 500 eV on a shifted 3×3×3 mesh. The formula's delta function is broadened to a half-width of 0.1 eV at 1/e of its height. The conductivity is averaged over the axes. The structure is VASP's relaxed one, with no thermal motion, so the temperature enters only by the Fermi function. Spin–orbit coupling, localisation beyond the cell, and a real sample's impurities, voids and surfaces are left out.", "known_error": "It narrowly missed our bar on 93 measured amorphous metals with under 40% of Mn, Fe and Co. It was about 10% low on average, and the root-mean-square error of the logarithm was 26% (32% among films), against 53% for one constant. By a split made afterwards, the 71 that are based on transition metals give 21% against 28%, with 83% of clearly different pairs in the right order, where our bar is 85%. All ten that measure over 300 µΩ cm came out at 0.4 to 0.7 of that. Only one of the 93 held nitrogen, and none was a boride or phosphide of an early transition metal.", "cautions": ["Some of these results are doubtful; see the notes after them."], "at_300_k_microohm_cm": 166.0, "at_other_broadenings_microohm_cm": {"0.05 eV": 176.0, "0.2 eV": 159.0, "0.4 eV": 149.0}, "notes_on_the_results": {"cautions": ["In this cell, the program found no broadening at which the conductivity is level at 300 K.", "Among the checked alloys that were calculated at 100 to 200 µΩ cm, one constant did as well as this method (22%), so a small difference from another such alloy may not be real."]}}, "density_of_states": {"method": "Our sums over the same levels, in r²SCAN without spin, by our plane-wave PAW DFT code, each broadened by exp(−x²/s²) with s = 0.15 eV, and counting both spins.", "known_error": "It wasn't checked against measurements. A measured Sommerfeld coefficient is larger than the bare one, by the electrons' coupling to vibrations and spins.", "at_the_fermi_level_per_ev_and_atom": 0.59}, "run_times": ["r²SCAN ground state and Kubo–Greenwood sums in our DFT code (100 atoms): 244 s on 16 vCPUs (AMD EPYC)."]}